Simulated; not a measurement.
{"material": "amorphous Sb₃₁Ge₁₁S₃₃Se₂₅", "nominal_atomic_percent": {"Ge": 11.0, "S": 33.0, "Sb": 31.0, "Se": 25.0}, "how_its_cells_were_made": "A learned potential (a NEP) cooled 6 melts of about 100 atoms (starting temperature 1200 K) at 0.7 K/ps, under 0.3 GPa, and another, PET-MAD, annealed them. VASP, in r²SCAN+rVV10 without spin, then relaxed each glass's atoms and volume at 0 K. The melts were cooled under a load, which was chosen to bring six trial glasses near their measured densities. So fast a quench leaves more disorder than a real glass has, and the composition may really crystallise or unmix.", "cell": "Number 1 of 6. One cell's values scatter about the glass's.", "atoms_in_the_cell": {"Ge": 11, "S": 32, "Sb": 30, "Se": 24}, "structure": {"method": "A learned potential's quench, last relaxed in r²SCAN+rVV10 by our DFT code.", "cubic_cell_side_angstrom": 14.069, "positions_angstrom": {"Ge": [[10.69, 5.2, 8.43], [9.3, 2.84, 5.95], [5.93, 8.87, 5.16], [6.4, 7.83, 8.58], [10.25, 5.23, 13.67], [2.08, 10.26, 13.12], [13.5, 4.84, 1.15], [2.57, 4.44, 2.4], [7.04, 11.51, 7.66], [6.73, 3.45, 12.62], [1.48, 12.1, 4.51]], "S": [[6.7, 9.13, 10.49], [9.06, 3.74, 7.97], [10.31, 9.71, 10.87], [1.51, 3.68, 0.52], [6.32, 12.35, 5.48], [8.64, 0.79, 6.48], [0.59, 3.02, 5.97], [11.29, 2.93, 4.94], [12.63, 4.12, 8.8], [4.49, 5.35, 1.82], [10.93, 6.91, 7.07], [6.2, 9.86, 13.71], [3.22, 13.27, 3.82], [13.83, 10.18, 9.16], [2.83, 2.41, 3.26], [7.54, 4.26, 0.51], [10.7, 5.43, 1.94], [14.01, 13.75, 8.22], [8.86, 11.98, 0.4], [1.8, 11.31, 6.53], [2.95, 3.56, 8.96], [13.71, 13.4, 4.41], [0.07, 0.61, 13.08], [3.02, 0.42, 10.98], [1.46, 10.61, 2.88], [5.97, 1.91, 9.45], [12.85, 1.93, 1.98], [5.96, 5.19, 11.45], [5.57, 12.56, 9.22], [11.55, 7.3, 13.31], [8.98, 0.04, 3.15], [10.54, 9.28, 2.36]], "Sb": [[7.7, 11.35, 12.34], [9.23, 7.54, 4.15], [5.19, 4.73, 9.09], [4.1, 0.43, 8.77], [11.72, 0.66, 8.16], [2.65, 6.98, 5.5], [13.23, 9.36, 2.87], [3.87, 11.57, 2.12], [7.57, 0.31, 10.38], [10.1, 3.13, 2.71], [12.47, 6.11, 5.27], [7.83, 7.97, 13.93], [13.45, 11.55, 7.19], [7.04, 0.55, 4.53], [7.88, 0.12, 0.79], [11.9, 11.86, 3.52], [2.85, 4.6, 12.65], [11.1, 12.43, 11.02], [3.0, 2.66, 5.75], [11.98, 1.57, 13.76], [14.0, 12.02, 10.81], [11.76, 7.84, 10.76], [7.42, 10.7, 3.88], [5.67, 3.18, 1.78], [4.73, 8.35, 11.7], [0.25, 5.07, 7.27], [0.34, 7.32, 14.0], [0.37, 14.04, 1.46], [10.39, 9.5, 13.99], [1.7, 2.52, 10.85]], "Se": [[7.07, 6.86, 5.6], [1.19, 6.03, 3.52], [6.2, 13.47, 12.48], [12.4, 12.47, 1.04], [8.6, 2.38, 11.7], [4.84, 2.24, 13.52], [2.72, 12.44, 14.01], [13.53, 8.52, 5.34], [3.24, 10.35, 11.05], [12.48, 4.08, 13.02], [1.05, 6.28, 11.72], [11.41, 1.1, 10.66], [5.22, 9.72, 7.3], [4.29, 4.9, 5.76], [4.0, 7.07, 9.22], [13.81, 10.14, 12.68], [8.03, 3.88, 4.22], [7.3, 7.67, 2.35], [2.8, 8.48, 0.44], [4.01, 8.41, 3.87], [9.28, 9.88, 5.48], [5.67, 13.73, 2.03], [10.62, 12.36, 8.47], [9.79, 6.11, 10.39]]}}, "density": {"method": "The volume that VASP's r²SCAN+rVV10 gave after the learned potential's quench.", "known_error": "It was about 4% under the measured density in 32 chalcogenide glasses and films.", "g_per_cm3": 4.4}, "thermal_conductivity": {"method": "Calculated by the harmonic theory of Allen and Feldman, in r²SCAN+rVV10 without spin, by our plane-wave PAW DFT code. That relaxed the cell's atoms again at its volume, to 0.003 eV/Å, and found its force constants by perturbation theory, at 300 eV and Γ. They were interpolated to 4×4×4 wavevectors, with the long-ranged forces of the Born charges. A mode's diffusivity sums its couplings to the others by the heat flux, and we gave that sum's delta function a Gaussian's standard deviation of 0.45 meV, which is four spacings of the lower half of the modes. The modes have Bose–Einstein statistics, and the structure is frozen at every temperature. Anharmonicity, the long free paths of sound waves, any electrons' heat and a film's interfaces are left out.", "known_error": "It usually reads low, and it failed its check on changes. For about 35 chalcogenide glasses and films at room temperature, it gave a median of about 0.75 of the measured value, and 0.6 to 1.15 for eight in ten. Most bulk selenides read about 0.7, as did Ge₂Sb₂Te₅, the best-measured film, while one laboratory's films and two Te-rich glasses mostly read high. It followed the changes among bulk Ge–Ga–Se glasses, but among like tellurides it did worse than assuming none. Other temperatures are unchecked, and many such glasses soften or crystallise below 600 K.", "cautions": ["Some of these results are doubtful; see the notes after them."], "at_300_k_w_per_m_k": 0.168, "along_x_y_and_z_at_300_k_w_per_m_k": [0.156, 0.174, 0.174], "by_temperature_w_per_m_k": {"100 K": 0.146, "150 K": 0.158, "200 K": 0.163, "250 K": 0.166, "300 K": 0.168, "400 K": 0.17, "500 K": 0.171, "600 K": 0.171}, "notes_on_the_results": {"cautions": ["In this cell, some interpolated modes away from Γ are imaginary, and are left out."]}}, "dielectric_response": {"method": "Perturbation theory in r²SCAN+rVV10 by our DFT code, on one shifted k-point, with the ions' part from the harmonic modes at Γ. One soft mode can dominate that part in a cell.", "known_error": "These weren't checked against measurements, and defect levels in a quenched cell's gap can inflate them. In 99 chalcogenide cells the electronic constant was a median 6% above that of a method in VASP, and the static one 9%. In this cell, the program warned that the k-points may be too few for this response.", "electronic_dielectric_constant": 8.89, "static_dielectric_constant": 23.1, "mean_born_charges_e": {"Ge": 2.51, "S": -2.09, "Sb": 2.7, "Se": -1.74}}, "run_times": ["r²SCAN+rVV10 relaxation, perturbation theory with a field and Allen–Feldman sums in our DFT code (97 atoms): 771 s on 16 vCPUs (AMD EPYC)."]}